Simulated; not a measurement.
{"formula": "MgAg5Sb", "space_group": "P4/mmm", "property": "orbital make-up of the electronic states", "method": {"name": "r²SCAN, with Löwdin's projections of the states", "program": "our DFT code", "known_error": "In our tests on 61 crystals, our DFT code and VASP agreed within 0.05 eV on a centre and 1 point on a share nine times in ten, but another choice of orbitals often changes a share by 10 to 60% of itself, and typically moves a centre by 0.1 eV, or by 0.3 for an early metal's d and 0.7 for a metal's p."}, "notes": ["Our DFT code projects the states on free atoms' orbitals, made orthogonal by Löwdin's method, and our own script averages over energy, so counts and shares are approximate.", "A shell's centre is the mean energy of the middle 80% of its filled states, over all its element's atoms, and its marks are the means around their 10% and 90% points. Its count includes its share of the bonds, so a formally empty shell has one too.", "Energies are from the Fermi level, and states are counted down to −12 eV, or −17 for Sb 5s and Sb 5p. A shell may have gaps between its marks, so its centre is a mean and needn't be a level. Weight in a distant band can pull a mark far out, and the centre too.", "Densities of states are of both spins, and are converged to about 5%, except beside narrow peaks and in dips. Those at the Fermi level are averaged over about 0.1 eV, so beside a steep edge they take in its tail.", "These states are calculated without spin–orbit coupling, which would split Sb 5p."], "caution": "Some of these results are doubtful; see the notes after them.", "structure": {"cell": {"a": 4.124, "c": 8.175}, "sites": [["Mg", "1a", 0, 0, 0], ["Ag", "1c", 0.5, 0.5, 0], ["Ag", "4i", 0, 0.5, 0.2519], ["Sb", "1d", 0.5, 0.5, 0.5]], "relaxed_in": "r²SCAN", "starting_structure": "a calculated one from the Alexandria database"}, "values": {"filled_shells": {"Ag 4d": {"electrons_per_atom": 9.9, "centre_eV": -5.0, "lower_mark_eV": -6.1, "upper_mark_eV": -3.9}, "Sb 5s": {"electrons_per_atom": 1.8, "centre_eV": -9.33, "lower_mark_eV": -10.6, "upper_mark_eV": -2.7}, "Sb 5p": {"electrons_per_atom": 3.8, "centre_eV": -2.97, "lower_mark_eV": -6.1, "upper_mark_eV": -0.4}}, "states_at_the_fermi_level_per_eV_per_atom": 0.38, "mean_states_per_eV_per_atom_in_ranges_from_the_fermi_level": {"−1.5 to 0 eV": 0.34, "−0.3 to 0 eV": 0.4, "0 to 0.3 eV": 0.39, "0 to 1.5 eV": 0.3}, "shares_at_the_fermi_level_percent": {"Sb 5p": 36, "Ag 4d": 11, "Sb 5s": 1, "the rest": 52}, "states_at_the_fermi_level_per_eV_per_atom_of_its_element": {"Ag 4d": 0.058, "Sb 5s": 0.037, "Sb 5p": 0.97}}, "ground_state": {"method": "r²SCAN", "program": "our DFT code", "energy_above_hull_meV_per_atom": 146, "magnetic_order": "none"}, "notes_on_the_results": {"notes": ["Within 1.5 eV of the Fermi level the density of states, per eV and atom and averaged over about 0.1 eV, is highest (0.41) at −0.15 eV. Within 1.5 eV of the Fermi level it is lowest (0.23) at the upper end of that range.", "The rest of the states lies in shells that aren't named, such as most elements' outer s, or in no orbital, as between the atoms. At the Fermi level it is so large that the named shells are a poor description. Most metals' empty p shells aren't projected on, so their neighbours' counts and shares take in part of that weight."]}, "run_times": {"this_property": ["Our DFT code, r²SCAN single point with density of states (7 atoms, 405 k-points, 2,048-point k-mesh for the density of states): 75 s on 4 vCPUs (Intel Xeon)."]}}